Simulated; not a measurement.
{"formula": "Ni3Co2Se8", "space_group": "C2/m", "property": "magnetic ground state among collinear orders", "method": {"name": "r²SCAN", "program": "dft", "known_error": "On metals of V to Ni other than oxides and halides in our tests, it told rightly whether a magnet has a net moment or is an antiferromagnet in 82 of 96, made strong magnets' net moments 14% too large on average, and gave moments to 13 of 22 that have no magnetic order. Its competing phases and elements may have used any of our builds. Put on one zero, their energies agreed within 0.13 meV per atom in nine of ten, but about one magnetic run in fifty ended in another state."}, "notes": ["The moments are spins alone, and a site's is that within a sphere whose radius is about 0.4 of its atom's shortest bond.", "A label such as Ni1 counts that element's sites, in the structure's order.", "Plain r²SCAN's moments in the antiferromagnetic metals that we tested were about right where the measured ones are large, but 1 to 2 μB too high where those are about 2 μB or less. Plain r²SCAN also gives moments, small or large, to many metals that have no magnetic order.", "Without a U, r²SCAN can turn an insulating sulfide or selenide with moments into a metal, as r²SCAN did GaV₄S₈ in our tests, though most such metals had no gap in HSE06 either."], "caution": "Some of these results are doubtful; see the notes after them.", "values": {"magnetic_order": "antiferromagnetic", "kind_of_order_is_decided_in_this_method": false, "net_moment_μB_per_formula_unit": 0.0, "site_moments_μB": {"Ni1": [0.61, -0.61], "Co": [0.08, -0.08]}, "list_of_orders": [{"order": "the ground state's order (spins opposed in all of the Ni1–Ni1 pairs at 6.36 Å and none at 7.09 Å)", "energy_meV_per_magnetic_atom": -15.3}, {"order": "parallel spins", "energy_meV_per_magnetic_atom": -15.0}, {"order": "spins opposed in half of the Ni1–Ni1 pairs at 6.36 Å and half at 7.09 Å", "energy_meV_per_magnetic_atom": -10.4}, {"order": "spins opposed in none of the Ni1–Ni1 pairs at 6.36 Å and all at 7.09 Å", "energy_meV_per_magnetic_atom": -9.5}, {"order": "no moments", "energy_meV_per_magnetic_atom": 0}]}, "structure": {"cell": {"a": 10.601, "b": 7.071, "c": 8.072, "beta": 130.34}, "sites": [["Ni", "2a", 0, 0, 0], ["Ni", "4h", 0, 0.2584, 0.5], ["Co", "4i", 0.2626, 0, 0.0098], ["Se", "4i", 0.0236, 0, 0.3255], ["Se", "4i", 0.4673, 0, 0.6685], ["Se", "8j", 0.2132, 0.2486, 0.165]], "relaxed_in": "r²SCAN", "starting_structure": "a calculated one from the Alexandria database"}, "ground_state": {"method": "r²SCAN", "program": "dft", "energy_above_hull_meV_per_atom": 26}, "notes_on_the_results": {"notes": ["By their coarse meshes of k-points, the list's energies can be several meV off.", "The magnetic order is undecided, since the lowest states are too close to rank with confidence. One of them has a net moment of 0.6 μB per formula unit, and the values are for another. Spins are opposed in all of the Ni1–Ni1 pairs at 6.37 Å and in none at 7.07 Å.", "This is the lowest state found from 15 collinear starts. The list's distances and energies, per magnetic atom, are from rougher runs with fewer k-points, on the structure relaxed from parallel spins. With the full k-points, and relaxed only where that promised a gain, this state lies 3.4 meV per magnetic atom below parallel spins. The list leaves out further states, from −1.8 up. The atoms that count as magnetic here are 1/3 of the Ni."]}}